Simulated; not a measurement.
{"material": "amorphous Sc₀.₆Ga₀.₄O₁.₅ on GaN", "family": "amorphous insulators on GaN and silicon carbide", "design": {"channel": "GaN", "host": "Sc", "guest": "Ga", "share": 0.4, "nitrogen": 0}, "what": "band alignment of amorphous Sc₀.₆Ga₀.₄O₁.₅ on GaN(0001)", "method": "The line-up is the mean of 10 stacks in r²SCAN, and the insulator's edges are the median of 6 vibrating cells in dielectric-dependent PBE0. All were quenched with the learned potential PET-MAD. The channel's edges are HSE06's, with spin–orbit coupling. The code is our DFT code, but for the channel's lattice and spin–orbit shift and the permittivity, which are VASP's. The interfaces are abrupt, with no interlayer. A stack has a gap if r²SCAN gives it over 0.3 eV at its one k-point. The others are averaged in, and the barriers are unsound if they are the majority. The optical permittivity is from r²SCAN in VASP.", "check_against_measurements": {"summary": "Barriers for holes were compared with 18 photoemission values from three groups, mostly of simple oxides on GaN. A change of insulator within one group's values was 0.63 eV off, against 1.03 eV for predicting no change, but among the metal oxides alone it was hardly better than predicting no change. Barriers for electrons failed the same check (1.6 eV off, no better than no change), and oxynitrides, the interface's own dipole and the other properties are unchecked.", "properties": {"barrier for holes": {"bar": "missed, with an error in a change of 0.63 eV, where 0.5 was allowed and predicting no change gives 1.03", "least_change_taken_as_resolved": "0.65 eV"}}, "failed": {"barrier for electrons": "an error in a change of 1.63 eV, against a bar of 0.50 and 1.60 for predicting no change"}}, "known_limit": "Against 12 measured cases on GaN and SiC, ten of this method's conduction edges were within about 0.8 eV, as often high as low. MgO's was about 3 eV too low, and that of an oxide of Al and Ti 1.5 eV too high. So a change in the barrier for electrons between insulators was no better than predicting none.", "caveats": ["By our own rule, a cell is partly crystallised if its cations' strongest Bragg peak is over half a perfect crystal's. Glassy ones have 0.15 to 0.4 of it, and some lie between.", "The hybrid's gaps of these glasses can miss those of real films by about 2 eV either way. Silica's is 9.9 eV against a measured 8.9 (Afanas'ev and Stesmans, 2000), and MgO's barriers on GaN are 2.3 eV for holes and 0.1 for electrons, against a measured 1.2 and 2.8 (Supardan and colleagues, 2019)."], "percent_of_stacks_with_a_gap": 100.0, "channel_gap_ev": 3.154, "values": {"electron_barrier_ev": 1.284, "hole_barrier_ev": 0.991, "insulator_gap_ev": 5.429, "density_g_cm3": 4.08, "optical_permittivity": 3.762}, "standard_errors_of_sampling": {"electron_barrier_ev": 0.132, "hole_barrier_ev": 0.108, "insulator_gap_ev": 0.109, "density_g_cm3": 0.054, "optical_permittivity": 0.046}, "partly_crystallised_but_counted_with_the_rest": {"stacks": "0 of 10", "cells_of_the_glass": "0 of 6"}, "definitions": "The barrier for holes is the channel's valence edge less the insulator's, and that for electrons is the insulator's conduction edge less the channel's. By our own rule, the glass's valence edge passes over one filled level for every 20 anions, which in oxides usually puts it 0.2 to 0.7 eV under the highest, and with nitrogen can put it further. Its conduction edge passes over up to as many empty levels that are spread over fewer than ten atoms.", "run_times": ["r²SCAN and HSE06 on the channel's crystal in our DFT code (4 atoms): 11 s on 16 vCPUs (Intel Xeon).", "melt, quench and vibrations of the glass with PET-MAD, 6 runs (115 atoms): 1,354 to 2,599 s each on 4 vCPUs (AMD EPYC, Intel Xeon).", "r²SCAN relaxation of the glass in our DFT code, 6 runs (115 atoms): 100 to 635 s each on 16 vCPUs (AMD EPYC, Intel Xeon).", "levels of the glass in our DFT code, once with HSE06 and twice with dielectric-dependent PBE0, 6 runs (115 atoms): 388 to 642 s each on 16 vCPUs (AMD EPYC).", "melt and quench of the insulator on the channel with PET-MAD, 10 runs (297 atoms): 1,052 to 3,020 s each on 16 vCPUs (AMD EPYC, Intel Xeon).", "r²SCAN relaxation of the stack in our DFT code, 10 runs (387 atoms): 368 to 749 s each on 16 vCPUs (AMD EPYC, Intel Xeon)."]}